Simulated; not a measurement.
{"material": "amorphous Si₈₄B₁₆ oxide", "family": "silicate glasses and oxynitrides", "design": {"base": "Si", "second": "B", "second_percent": 16, "third": null, "third_percent": 0, "fourth": null, "fourth_percent": 0, "nitrogen": 0}, "nominal_atomic_percent": {"B": 5.48, "O": 65.75, "Si": 28.77}, "method": "One cell of this glass, which learned potentials quenched from the melt and DFT then relaxed. One cell's values scatter about the glass's. Springs kept the hot anions from pairing. So fast a quench leaves more disorder than a real glass has, and the composition may really crystallise or unmix. VASP then calculated the cells in r²SCAN+rVV10 at one k-point, without spin. A learned potential proposes how the ions follow a strain or a field, and directions in which it slides are pinned. That can leave one cell's modulus a fifth too high. The moduli are Voigt's averages, an upper bound. Neighbours are counted within 1.32 times the cation's usual distance to its three nearest anions, and their means are over the cations. The mean bond length averages each kind of bond's median. The formation energy is from the elements' crystals and molecules, with no correction. The electrons' responses are plain r²SCAN's. The spectrum is of independent electrons on a finer mesh, with the empty bands raised by HSE06's shift. Tauc's line is fitted where α is 30,000 to 200,000 per cm, and no gap is given where it ends well below the cells' lowest transitions. The index is at 633 nm, from ε∞ in a finite field, with that spectrum's dispersion.", "check_against_measurements": {"summary": "Against measurements on dense films and bulk glasses of oxides and oxynitrides, this method's mean error, and its root-mean-square error in a change, were: density 1% low and 5% (45 cases); Young's modulus 18% low and 21% (29 cases); index 1% high and 3% (34 cases); dielectric constant κ 3% low and 37% (76 cases); Tauc gap 13% low and 23% (31 cases, and 1 with no value). Over amorphous materials of all sorts, they were 1% high and 2% for 50 bond lengths, and 1% high and 13% for 53 coordination numbers. No formation energy or thermal conductivity was compared.", "properties": {"density": {"bar": "met", "least_change_taken_as_resolved": "12%"}, "Young's modulus": {"bar": "missed, with an error in a change of 21% (23% among films), against a bar of 11% and 64% for predicting no change", "least_change_taken_as_resolved": "26%"}, "refractive index": {"bar": "missed, with an error in a change of 4.1% among films, against a bar of 3.5% and 19% for predicting no change", "least_change_taken_as_resolved": "7%"}, "dielectric constant κ": {"bar": "missed, with an error in a change of 37% (45% among films), against a bar of 15% and 90% for predicting no change", "least_change_taken_as_resolved": "57%"}, "Tauc gap": {"bar": "missed, with an error in a change of 23%, against a bar of 9% and 39% for predicting no change", "least_change_taken_as_resolved": "26%"}, "mean bond length": {"bar": "missed, with an error in a change of 2.7% among films, against a bar of 2% and 22% for predicting no change", "least_change_taken_as_resolved": "4%"}, "mean coordination number": {"bar": "missed, with an error in a change of 13% (15% among films), against a bar of 10% and 69% for predicting no change", "least_change_taken_as_resolved": "17%"}}}, "atoms_in_the_cell": {"B": 6, "O": 67, "Si": 29}, "density_g_per_cm3": 2.218, "youngs_modulus_gpa": 51.157, "mean_coordination": 3.829, "mean_bond_length_angstrom": 1.585, "formation_energy_ev_per_atom": -2.908, "static_dielectric_constant": 3.747, "refractive_index": 1.471, "tauc_gap_ev": 8.54, "bulk_modulus_gpa": 25.203, "shear_modulus_gpa": 22.018, "electronic_dielectric_constant": 2.143, "hse06_gap_between_levels_at_gamma_ev": 7.447, "failures": [], "structure_from_the_learned_potential": {"cubic_cell_side_angstrom": 11.36, "positions_angstrom": {"B": [[2.003, 3.017, 7.297], [6.724, 1.984, 0.306], [7.491, 7.008, 10.341], [10.33, 0.693, 1.659], [1.641, 9.4, 2.282], [1.7, 2.957, 3.006]], "O": [[0.788, 6.112, 1.48], [1.556, 8.072, 9.051], [0.581, 10.271, 10.234], [4.635, 11.277, 3.919], [5.838, 0.922, 8.418], [7.07, 10.636, 2.934], [7.554, 5.643, 10.28], [2.572, 8.888, 1.412], [6.679, 1.32, 4.428], [3.888, 6.767, 2.214], [10.138, 6.811, 2.915], [2.006, 10.469, 3.091], [10.054, 1.866, 2.296], [5.494, 10.103, 10.117], [1.419, 3.548, 1.808], [10.101, 3.517, 9.1], [3.935, 8.87, 3.66], [2.288, 3.536, 6.071], [5.062, 5.118, 10.441], [7.099, 3.827, 4.373], [7.413, 10.041, 0.446], [2.779, 10.59, 5.57], [10.442, 1.481, 7.462], [2.878, 5.731, 9.003], [2.96, 2.82, 3.514], [1.204, 10.306, 7.719], [10.258, 0.968, 10.056], [8.538, 7.775, 9.888], [0.71, 2.507, 3.811], [3.65, 0.496, 9.73], [7.98, 5.347, 2.47], [0.213, 5.878, 8.772], [7.046, 2.526, 6.661], [6.42, 7.68, 10.85], [5.144, 8.995, 1.235], [8.612, 5.981, 4.883], [0.487, 4.296, 10.821], [3.372, 3.201, 9.869], [6.916, 3.327, 0.096], [3.489, 5.148, 4.393], [8.766, 8.59, 5.4], [6.396, 3.582, 8.906], [9.008, 11.139, 6.039], [0.467, 8.71, 2.414], [8.771, 6.986, 7.441], [1.124, 3.621, 8.151], [2.624, 1.887, 7.759], [10.772, 6.795, 5.88], [8.203, 1.719, 8.874], [6.635, 10.229, 5.487], [7.459, 1.31, 1.232], [10.457, 8.879, 8.484], [5.883, 6.252, 3.976], [4.797, 3.003, 5.398], [1.834, 6.728, 6.764], [1.384, 1.495, 10.181], [10.122, 4.219, 3.521], [5.773, 1.284, 10.98], [0.864, 8.886, 5.529], [5.308, 4.5, 2.481], [2.802, 5.136, 0.213], [1.219, 6.782, 4.034], [0.239, 0.096, 5.574], [7.982, 9.428, 7.753], [9.425, 11.038, 1.694], [0.133, 0.527, 0.944], [9.831, 1.983, 4.945]], "Si": [[1.341, 4.773, 0.76], [0.594, 9.366, 8.892], [9.198, 7.097, 5.884], [2.752, 1.781, 9.387], [6.371, 2.672, 5.216], [7.813, 11.115, 1.585], [10.22, 0.826, 6.004], [10.475, 2.655, 3.631], [6.497, 4.404, 10.299], [0.349, 7.101, 2.678], [0.896, 7.279, 5.553], [4.49, 5.724, 3.265], [3.332, 10.336, 4.072], [3.52, 4.791, 10.18], [6.662, 4.951, 3.308], [9.261, 5.572, 3.443], [0.283, 0.437, 10.696], [0.132, 4.324, 9.232], [8.949, 8.278, 8.424], [1.637, 6.592, 8.385], [1.269, 10.332, 6.106], [6.232, 11.164, 4.207], [8.063, 9.846, 6.169], [9.781, 1.939, 8.861], [3.391, 3.589, 4.881], [6.121, 9.202, 11.321], [6.828, 2.196, 8.207], [3.948, 8.374, 2.1], [5.241, 0.312, 9.805]]}}, "structure_relaxed_by_dft": {"cubic_cell_side_angstrom": 11.346, "positions_angstrom": {"B": [[1.993, 3.016, 7.282], [6.721, 1.97, 0.311], [7.492, 6.994, 10.335], [10.326, 0.685, 1.676], [1.626, 9.413, 2.262], [1.696, 2.943, 3.003]], "O": [[0.781, 6.114, 1.475], [1.569, 8.071, 9.039], [0.58, 10.259, 10.24], [4.634, 11.255, 3.895], [5.817, 0.928, 8.385], [7.075, 10.606, 2.943], [7.561, 5.629, 10.279], [2.558, 8.895, 1.391], [6.673, 1.308, 4.435], [3.877, 6.765, 2.189], [10.127, 6.816, 2.931], [2.001, 10.481, 3.071], [10.031, 1.85, 2.32], [5.503, 10.088, 10.089], [1.413, 3.553, 1.815], [10.077, 3.51, 9.09], [3.898, 8.857, 3.648], [2.29, 3.54, 6.059], [5.065, 5.105, 10.442], [7.097, 3.811, 4.331], [7.415, 10.011, 0.447], [2.772, 10.593, 5.559], [10.436, 1.456, 7.479], [2.878, 5.722, 9.0], [2.96, 2.784, 3.51], [1.207, 10.319, 7.722], [10.236, 0.969, 10.077], [8.534, 7.77, 9.88], [0.703, 2.502, 3.813], [3.642, 0.493, 9.726], [7.971, 5.355, 2.445], [0.21, 5.883, 8.761], [7.049, 2.548, 6.65], [6.415, 7.663, 10.845], [5.128, 9.002, 1.225], [8.592, 5.971, 4.879], [0.484, 4.292, 10.805], [3.373, 3.195, 9.847], [6.918, 3.317, 0.114], [3.473, 5.129, 4.352], [8.763, 8.58, 5.396], [6.397, 3.576, 8.907], [8.98, 11.135, 6.032], [0.457, 8.715, 2.403], [8.77, 6.971, 7.438], [1.113, 3.626, 8.134], [2.601, 1.877, 7.747], [10.765, 6.775, 5.864], [8.187, 1.698, 8.863], [6.613, 10.202, 5.489], [7.45, 1.283, 1.237], [10.457, 8.874, 8.468], [5.87, 6.236, 3.955], [4.801, 3.009, 5.386], [1.842, 6.713, 6.756], [1.374, 1.499, 10.17], [10.106, 4.221, 3.511], [5.779, 1.281, 10.948], [0.864, 8.878, 5.545], [5.299, 4.495, 2.44], [2.8, 5.123, 0.22], [1.232, 6.793, 4.022], [0.225, 0.094, 5.564], [7.974, 9.412, 7.749], [9.428, 11.006, 1.696], [0.151, 0.535, 0.966], [9.817, 2.005, 4.971]], "Si": [[1.333, 4.77, 0.762], [0.604, 9.366, 8.891], [9.191, 7.082, 5.879], [2.744, 1.776, 9.375], [6.375, 2.672, 5.202], [7.816, 11.078, 1.591], [10.2, 0.829, 6.01], [10.454, 2.658, 3.642], [6.501, 4.393, 10.303], [0.347, 7.108, 2.671], [0.903, 7.27, 5.548], [4.478, 5.714, 3.233], [3.319, 10.335, 4.058], [3.523, 4.781, 10.175], [6.653, 4.941, 3.275], [9.243, 5.574, 3.436], [0.283, 0.44, 10.702], [0.121, 4.324, 9.216], [8.952, 8.268, 8.418], [1.644, 6.588, 8.378], [1.266, 10.332, 6.108], [6.226, 11.139, 4.205], [8.049, 9.831, 6.166], [9.763, 1.928, 8.868], [3.388, 3.576, 4.865], [6.115, 9.188, 11.302], [6.821, 2.196, 8.191], [3.93, 8.372, 2.081], [5.236, 0.311, 9.779]]}}, "run_times": ["melt and quench on the learned potential PET-MAD-S 1.6, 6 runs (97 to 102 atoms): 2,787 to 5,733 s each on 4 vCPUs (AMD EPYC, Intel Xeon).", "r²SCAN+rVV10 relaxation in VASP, 6 runs (97 to 102 atoms): 210 to 390 s each on 16 vCPUs (AMD EPYC, Intel Xeon).", "r²SCAN response to a field in VASP, 4 runs (97 to 102 atoms): 854 to 2,209 s each on 16 vCPUs (AMD EPYC, Intel Xeon).", "r²SCAN response to a field in VASP (again, by damped steps, as the Born charges had missed their sum rule), 3 runs (97 to 102 atoms): 1,022 to 3,538 s each on 16 vCPUs (AMD EPYC, Intel Xeon).", "r²SCAN+rVV10 force constants in VASP, 4 runs (97 to 102 atoms): 629 to 827 s each on 16 vCPUs (AMD EPYC, Intel Xeon).", "r²SCAN+rVV10 elastic constants in VASP, 6 runs (97 to 102 atoms): 660 to 965 s each on 16 vCPUs (AMD EPYC, Intel Xeon).", "HSE06 levels in VASP, 4 runs (97 to 102 atoms): 113 to 166 s each on 16 vCPUs (AMD EPYC, Intel Xeon).", "r²SCAN optical spectrum in VASP, 4 runs (97 to 102 atoms): 359 to 608 s each on 16 vCPUs (AMD EPYC, Intel Xeon)."]}